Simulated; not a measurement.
{"formula": "YSc2N3", "space_group": "P-3m1", "property": "infrared spectrum", "method": {"name": "r²SCAN, from the harmonic vibrations at Γ and the Born charges", "program": "dft", "known_error": "In our tests of r²SCAN on 200 measured infrared and Raman lines of 41 crystals, half of the frequencies were within 1.6% and nine in ten within 7%, soft ones worst, but no intensity was compared with a measurement."}, "notes": ["By symmetry, the optical modes are 2A1g + 2Eg, seen in Raman spectra alone; and 3A2u + 3Eu, seen in infrared spectra alone.", "Only a few kinds of bond are examined in naming a mode's motion, so it may also stretch others.", "The lines are at their harmonic, transverse frequencies. Stability away from Γ wasn't calculated. Intensities are areas, averaged over directions and for a mole of the formula as it's written. A relative one has the largest as 100, and is null where symmetry forbids the line. Brackets give the direction of the field that is absorbed. Only the main shares of the kinetic energy are given."], "caution": "The crystal's structure or ground state is in some doubt; see the notes after the results.", "structure": {"cell": {"a": 3.278, "c": 8.029}, "sites": [["Y", "1a", 0, 0, 0], ["Sc", "2d", "1/3", "2/3", 0.3404], ["N", "1b", 0, 0, 0.5], ["N", "2d", "1/3", "2/3", 0.8198]], "relaxed_in": "r²SCAN", "starting_structure": "a calculated one from the Open Quantum Materials Database"}, "values": {"infrared_active_lines": 6, "strongest_line_cm-1": 254, "its_intensity_km_per_mol": 9286, "total_intensity_km_per_mol": 14010, "highest_polar_longitudinal_frequency_cm-1": 625, "lines": [{"frequency_cm-1": 149, "symmetry": "Eu (⊥ c)", "relative_intensity": 0, "raman_active": false, "kinetic_energy": "Y 53%, Sc 45%"}, {"frequency_cm-1": 174, "symmetry": "Eg", "relative_intensity": null, "raman_active": true, "kinetic_energy": "Sc 98%"}, {"frequency_cm-1": 244, "symmetry": "A2u (∥ c)", "relative_intensity": 42, "raman_active": false, "kinetic_energy": "N 73%, Y 26%"}, {"frequency_cm-1": 254, "symmetry": "Eu (⊥ c)", "relative_intensity": 100, "raman_active": false, "kinetic_energy": "N 80%", "motion": "stretches Sc–N"}, {"frequency_cm-1": 330, "symmetry": "A2u (∥ c)", "relative_intensity": 9, "raman_active": false, "kinetic_energy": "Sc 55%, Y 30%, N 15%"}, {"frequency_cm-1": 374, "symmetry": "A1g", "relative_intensity": null, "raman_active": true, "kinetic_energy": "Sc 86%"}, {"frequency_cm-1": 389, "symmetry": "Eg", "relative_intensity": null, "raman_active": true, "kinetic_energy": "N 98%"}, {"frequency_cm-1": 393, "symmetry": "Eu (⊥ c)", "relative_intensity": 0, "raman_active": false, "kinetic_energy": "N 98%", "motion": "stretches Sc–N"}, {"frequency_cm-1": 625, "symmetry": "A2u (∥ c)", "relative_intensity": 0, "raman_active": false, "kinetic_energy": "N 92%", "motion": "stretches Sc–N"}, {"frequency_cm-1": 635, "symmetry": "A1g", "relative_intensity": null, "raman_active": true, "kinetic_energy": "N 86%", "motion": "stretches Sc–N and Y–N"}]}, "ground_state": {"method": "r²SCAN", "program": "dft", "energy_above_hull_meV_per_atom": 54, "magnetic_order": "none"}, "notes_on_the_results": {"notes": ["The Born charges, as means over directions and each element's atoms, are 4.47 for Y, 4.10 for Sc and −4.22 for N.", "The remaining notes are on the crystal's structure and ground state.", "In r²SCAN, a gap as narrow as this crystal's is often half the real one, or less."]}, "run_times": {"this_property": ["r²SCAN DFPT Γ-point phonons, permittivity and Born charges with their ground state (6 atoms, 400 k-points, 1,176-point k-mesh for the density and further k-points of its own for the field's response): 26 s on 16 vCPUs (AMD EPYC)."]}}